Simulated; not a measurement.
{"material": "amorphous SiO₂/largely crystalline HfO₂ with an oxide layer of 50% Al and 50% Be, at 3.6×10¹⁴ cations/cm²", "family": "thinner and thicker dipole layers between amorphous silica and largely crystalline hafnia", "design": {"dopant": "Be", "codopant": "Al", "share": 50, "cations": 4}, "added_cations_1e14_per_cm2": {"Al": 1.81, "Be": 1.81}, "method": "Learned potentials made this structure. NEP89 quenched the two films, and PET-MAD relaxed them, and then, with every mass set to 25 u, melted the middle of the stack at 5000 K, held it at 3200 K for 4.5 ps, cooled it to 1400 K in 9 ps and then to 100 K, and relaxed it. r²SCAN at 500 eV (PAW, Γ point, dipole correction) then relaxed it for up to 12 steps, towards 0.12 eV/Å. Atoms tagged 0 stayed where the potentials put them, and those tagged 2 moved as one body. The undoped stacks' and crystalline oxides' values were calculated beforehand in the DFT code, with the same PAW files. A threshold shift is the vacuum step of a blank, which is the same stack with a layer of HfO₂, less this stack's. The blank's layer has as many cations as this one. What HSE06 adds to the blank is taken from a blank with eight. No cell was tested for whether bonds still join the silica to the hafnia.", "check_against_measurements": "At this dose the method failed its check. With La, Al and Y, mean shifts from the blank were 0.165 V off, where predicting no shift gives 0.166, though the three came out in the measured order. From the stack with no layer, which wasn't the check's zero, they were 0.05 V off. The measured values were interpolated or scaled from other doses, and the other elements and quantities are unchecked at this one. Measured with Al alone, in other stacks: +40 mV for each 10¹⁴/cm² (Suarez-Segovia et al., IEEE Electron Device Letters), and +0.12 V for 0.56 nm of its oxide (Zheng et al., IEEE Transactions on Electron Devices, 2022). No measured shift was compared for Be.", "limits": "There is no silicon channel, gate metal or fixed charge, and the layer was put at the interface by hand. The potentials have no explicit long-range electrostatics. PET-MAD's energies favour large dipoles more than r²SCAN's do, so it probably exaggerates differences between layers. The slab's free faces can set its gap. The melt's height is fixed by an assumed volume for each oxide, which the added thickness mostly repeats.", "note": "This is one small glass. Its step scatters from glass to glass by 0.6 to 1.2 V, depending on the layer, so only the mean of many is a prediction. A state's shares are as the DFT code divides it among the atoms, and another division would give other shares.", "zero_of_the_shifts": "The blank only adds HfO₂ to HfO₂, which should shift nothing, yet its vacuum step lies 0.21 ± 0.05 V from that of the stack with no layer, for an unknown cause. So the zero of these shifts is unsure by about that much, and those from the blank were mostly more negative than the measured ones.", "threshold_shift_of_all_cells_V": {"mean": 0.135, "standard_error": 0.071, "cells": 126, "mean_from_the_stack_with_no_layer": 0.341}, "r2SCAN": {"vacuum_step_hafnia_less_silica_eV": -1.915, "slab_gap_eV": 4.347, "highest_filled_state_shares": {"O": 0.95, "Si": 0.0, "Hf": 0.04, "Be": 0.0, "Al": 0.0}, "lowest_empty_state_shares": {"O": 0.37, "Si": 0.0, "Hf": 0.62, "Be": 0.0, "Al": 0.0}, "threshold_shift_V": 0.452, "largest_force_left_eV_per_angstrom": 0.098, "dopants": {"Al": {"effective_coordination_number": 3.88, "oxygen_bond_angstrom": 1.764, "share_of_its_oxygens_on_Si": 0.62, "share_of_its_oxygens_on_Hf": 0.62}, "Be": {"effective_coordination_number": 2.98, "oxygen_bond_angstrom": 1.581, "share_of_its_oxygens_on_Si": 0.5, "share_of_its_oxygens_on_Hf": 0.67}}, "Si_O_Si_bridges": 40, "oxygens_on_one_Si": 16, "O_O_bonds": 0}, "structure_from_the_learned_potentials": {"cell_angstrom": [10.5, 10.5, 27.0], "elements": "O Si O Si O O Si Si O Si O Si O O O O Si O O O O Si Si O O O Si O O O O O Si O O O O Si O O O O Si O O Si Si Si O O O Si O O Si O O O O O O Si Si O O O O O Si Si Si Si O O O O O Hf O Hf O Hf O O O O Hf O O O Hf O O O Hf Hf O O O O O Hf O O O Hf O O O O O Hf Hf Hf Hf Hf Hf O O Hf O O O O Hf Hf O Hf O O Hf O Hf O O O O Hf Hf Hf O O O O O Be O O O O Al Be Al", "tags": "110001111000001110101000011001101010100010010100000011001001111111111100121211121111221212211211111221221222122112122122212212122222111122121211111111111", "positions_angstrom": [[0.44, 3.892, 14.051], [6.172, 1.134, 10.207], [5.775, 4.204, 5.371], [0.482, 7.724, 6.014], [7.397, 4.171, 7.381], [2.87, 4.075, 9.867], [3.253, 0.478, 10.922], [6.701, 0.251, 14.665], [6.0, 4.195, 13.159], [7.151, 4.893, 5.934], [1.87, 5.605, 8.25], [2.647, 4.184, 8.26], [4.549, 8.046, 6.272], [10.038, 4.964, 7.246], [6.748, 2.448, 9.411], [5.987, 5.892, 10.865], [5.986, 7.03, 9.71], [0.224, 9.252, 5.47], [7.468, 7.725, 9.643], [6.677, 8.81, 7.385], [4.543, 0.92, 10.036], [1.114, 0.074, 5.923], [10.056, 5.0, 5.615], [2.691, 8.866, 8.175], [0.391, 0.531, 7.291], [2.563, 9.33, 15.087], [2.741, 5.359, 10.885], [0.072, 7.45, 7.59], [1.223, 1.496, 5.141], [10.101, 5.773, 9.69], [1.899, 1.3, 10.57], [8.544, 4.627, 5.11], [3.299, 8.314, 9.656], [0.797, 4.043, 5.134], [3.825, 5.068, 12.037], [3.434, 2.932, 5.426], [6.909, 10.313, 9.604], [5.918, 7.465, 6.903], [4.088, 4.281, 7.525], [10.306, 6.548, 5.132], [5.589, 9.578, 14.481], [8.363, 1.619, 7.476], [0.286, 5.98, 8.27], [9.41, 5.066, 12.166], [2.669, 10.062, 5.976], [5.348, 5.513, 12.338], [9.507, 0.617, 8.098], [7.537, 9.067, 8.731], [5.611, 6.534, 8.196], [2.092, 7.518, 5.962], [8.942, 9.605, 8.203], [4.738, 3.371, 6.328], [6.524, 1.51, 11.712], [9.913, 1.178, 9.571], [7.131, 2.637, 7.866], [1.788, 3.089, 7.388], [10.294, 7.604, 11.487], [5.706, 2.26, 7.099], [6.842, 6.506, 5.966], [5.301, 6.848, 13.232], [2.78, 9.427, 10.692], [9.883, 3.64, 12.829], [8.302, 6.655, 15.754], [4.92, 8.266, 9.859], [7.69, 7.368, 14.459], [2.897, 6.832, 10.183], [3.667, 0.602, 12.476], [10.487, 2.645, 11.684], [0.31, 1.264, 10.91], [10.362, 6.041, 11.267], [1.808, 2.898, 5.75], [3.081, 8.616, 6.61], [10.416, 10.468, 11.872], [1.992, 9.114, 21.886], [5.759, 2.668, 17.026], [5.492, 9.112, 21.882], [4.415, 7.882, 16.776], [3.164, 9.428, 17.013], [2.073, 6.059, 15.383], [3.743, 2.715, 21.448], [3.799, 0.719, 16.22], [1.732, 3.99, 15.514], [7.196, 0.163, 16.186], [9.873, 7.138, 16.047], [3.745, 4.184, 20.057], [7.244, 4.183, 20.066], [4.024, 5.955, 17.392], [2.001, 6.671, 21.83], [0.149, 8.844, 13.733], [0.242, 4.187, 20.069], [7.242, 2.71, 21.452], [10.382, 0.114, 15.989], [8.036, 0.122, 13.772], [8.992, 6.67, 21.837], [3.782, 1.983, 17.749], [0.114, 1.185, 17.602], [6.113, 1.829, 14.389], [8.895, 5.533, 18.246], [1.216, 1.284, 13.969], [1.996, 3.863, 21.878], [7.246, 1.458, 19.866], [5.792, 7.611, 14.966], [3.75, 6.712, 19.872], [0.235, 1.461, 19.871], [8.183, 5.029, 15.69], [5.495, 5.302, 20.354], [0.24, 9.433, 20.072], [7.245, 6.711, 19.875], [5.716, 5.565, 18.29], [3.741, 9.432, 20.065], [8.99, 3.862, 21.886], [1.171, 7.835, 15.169], [3.043, 0.894, 14.265], [3.744, 7.964, 21.458], [5.174, 3.643, 15.311], [0.242, 7.966, 21.465], [8.992, 5.302, 20.362], [8.941, 0.221, 18.316], [5.494, 1.418, 21.818], [7.242, 7.963, 21.462], [3.741, 1.458, 19.866], [5.32, 0.435, 18.283], [7.244, 9.43, 20.068], [5.494, 6.668, 21.831], [10.003, 0.24, 14.053], [0.241, 2.714, 21.456], [3.668, 3.962, 16.846], [5.493, 0.046, 20.349], [0.244, 6.713, 19.88], [8.99, 9.114, 21.89], [1.991, 0.05, 20.355], [5.49, 3.86, 21.878], [0.38, 6.403, 17.795], [2.066, 0.212, 18.218], [7.259, 7.208, 16.896], [0.241, 4.64, 16.78], [1.99, 1.422, 21.822], [8.991, 0.05, 20.356], [7.195, 1.27, 17.747], [1.995, 5.303, 20.356], [1.329, 5.422, 11.638], [8.988, 1.42, 21.829], [8.922, 2.553, 17.311], [2.135, 5.624, 18.264], [8.591, 2.849, 13.392], [0.012, 8.898, 12.133], [1.516, 8.111, 17.172], [1.68, 2.417, 16.935], [5.106, 5.637, 15.601], [3.434, 2.947, 14.555], [9.049, 4.24, 16.963], [7.116, 6.413, 18.245], [6.924, 2.606, 12.95]]}, "structure_after_r2SCAN": {"cell_angstrom": [10.5, 10.5, 27.0], "elements": "O Si O Si O O Si Si O Si O Si O O O O Si O O O O Si Si O O O Si O O O O O Si O O O O Si O O O O Si O O Si Si Si O O O Si O O Si O O O O O O Si Si O O O O O Si Si Si Si O O O O O Hf O Hf O Hf O O O O Hf O O O Hf O O O Hf Hf O O O O O Hf O O O Hf O O O O O Hf Hf Hf Hf Hf Hf O O Hf O O O O Hf Hf O Hf O O Hf O Hf O O O O Hf Hf Hf O O O O O Be O O O O Al Be Al", "tags": "110001111000001110101000011001101010100010010100000011001001111111111100121211121111221212211211111221221222122112122122212212122222111122121211111111111", "positions_angstrom": [[0.354, 3.958, 14.056], [6.156, 1.146, 10.202], [5.775, 4.204, 5.371], [0.482, 7.724, 6.014], [7.397, 4.171, 7.381], [2.858, 4.086, 9.872], [3.233, 0.513, 10.904], [6.563, 0.387, 14.675], [5.977, 4.308, 13.17], [7.151, 4.893, 5.934], [1.87, 5.605, 8.25], [2.647, 4.184, 8.26], [4.549, 8.046, 6.272], [10.038, 4.964, 7.246], [6.748, 2.453, 9.408], [5.972, 5.924, 10.867], [5.979, 7.048, 9.702], [0.224, 9.252, 5.47], [7.467, 7.729, 9.643], [6.677, 8.81, 7.385], [4.526, 0.936, 10.011], [1.114, 0.074, 5.923], [10.056, 5.0, 5.615], [2.691, 8.866, 8.175], [0.391, 0.531, 7.291], [2.424, 9.49, 15.047], [2.709, 5.378, 10.878], [0.072, 7.45, 7.59], [1.223, 1.496, 5.141], [10.092, 5.838, 9.695], [1.866, 1.318, 10.556], [8.544, 4.627, 5.11], [3.287, 8.332, 9.658], [0.797, 4.043, 5.134], [3.794, 5.104, 12.035], [3.434, 2.932, 5.426], [6.904, 10.316, 9.616], [5.918, 7.465, 6.903], [4.088, 4.281, 7.525], [10.306, 6.548, 5.132], [5.419, 9.743, 14.508], [8.363, 1.619, 7.476], [0.286, 5.98, 8.27], [9.362, 5.112, 12.154], [2.669, 10.062, 5.976], [5.301, 5.6, 12.329], [9.507, 0.617, 8.098], [7.537, 9.067, 8.731], [5.611, 6.534, 8.196], [2.092, 7.518, 5.962], [8.942, 9.605, 8.203], [4.738, 3.371, 6.328], [6.465, 1.572, 11.709], [9.895, 1.226, 9.549], [7.131, 2.637, 7.866], [1.788, 3.089, 7.388], [10.29, 7.643, 11.568], [5.706, 2.26, 7.099], [6.842, 6.506, 5.966], [5.2, 6.957, 13.188], [2.788, 9.454, 10.696], [9.845, 3.687, 12.805], [8.155, 6.857, 15.747], [4.907, 8.272, 9.854], [7.536, 7.549, 14.442], [2.861, 6.857, 10.192], [3.626, 0.688, 12.456], [10.459, 2.719, 11.643], [0.278, 1.318, 10.89], [10.34, 6.09, 11.277], [1.808, 2.898, 5.75], [3.081, 8.616, 6.61], [10.315, 10.547, 11.847], [1.866, 9.382, 21.884], [5.65, 2.86, 16.977], [5.366, 9.38, 21.88], [4.244, 8.062, 16.748], [2.988, 9.606, 16.976], [1.941, 6.241, 15.356], [3.617, 2.983, 21.447], [3.644, 0.893, 16.216], [1.623, 4.165, 15.529], [7.058, 0.337, 16.198], [9.726, 7.325, 16.031], [3.619, 4.452, 20.056], [7.118, 4.451, 20.065], [3.898, 6.133, 17.358], [1.875, 6.939, 21.829], [-0.064, 9.018, 13.764], [0.116, 4.455, 20.068], [7.115, 2.978, 21.451], [10.225, 0.406, 15.935], [7.879, 0.216, 13.772], [8.865, 6.938, 21.836], [3.67, 2.171, 17.727], [-0.019, 1.398, 17.584], [6.009, 1.968, 14.375], [8.773, 5.763, 18.242], [1.146, 1.376, 13.889], [1.87, 4.131, 21.876], [7.12, 1.726, 19.865], [5.637, 7.758, 14.925], [3.624, 6.98, 19.87], [0.108, 1.729, 19.87], [8.041, 5.23, 15.697], [5.369, 5.569, 20.353], [0.114, 9.701, 20.071], [7.119, 6.979, 19.874], [5.585, 5.807, 18.287], [3.615, 9.7, 20.064], [8.864, 4.13, 21.884], [1.022, 8.005, 15.125], [2.959, 1.037, 14.223], [3.617, 8.231, 21.457], [5.067, 3.802, 15.261], [0.116, 8.234, 21.464], [8.866, 5.57, 20.36], [8.821, 0.439, 18.313], [5.367, 1.686, 21.816], [7.116, 8.231, 21.461], [3.615, 1.725, 19.865], [5.206, 0.688, 18.289], [7.118, 9.698, 20.066], [5.368, 6.936, 21.83], [9.848, 0.45, 13.996], [0.114, 2.982, 21.454], [3.546, 4.138, 16.835], [5.367, 0.314, 20.347], [0.118, 6.981, 19.879], [8.864, 9.382, 21.888], [1.864, 0.318, 20.353], [5.364, 4.128, 21.877], [0.249, 6.622, 17.782], [1.932, 0.415, 18.209], [7.109, 7.422, 16.881], [0.119, 4.849, 16.77], [1.864, 1.69, 21.821], [8.864, 0.318, 20.354], [7.08, 1.479, 17.731], [1.869, 5.571, 20.354], [1.295, 5.438, 11.633], [8.862, 1.687, 21.828], [8.795, 2.774, 17.314], [2.011, 5.872, 18.253], [8.568, 2.845, 13.366], [-0.145, 8.988, 12.172], [1.327, 8.33, 17.124], [1.548, 2.624, 16.942], [4.97, 5.805, 15.577], [3.322, 3.098, 14.549], [8.926, 4.46, 16.966], [6.96, 6.662, 18.243], [6.864, 2.682, 12.937]]}, "run_times": ["melt and quench of 2 cells with the learned potential PET-MAD, 64 runs (153 atoms): 2,022 to 5,559 s each on 4 vCPUs (AMD EPYC, Intel Xeon).", "r²SCAN relaxation, 128 runs (153 atoms): 87 to 717 s each on 16 vCPUs (AMD EPYC, Intel Xeon).", "HSE06 single point, 4 runs (153 atoms): 352 to 826 s each on 16 vCPUs (AMD EPYC, Intel Xeon)."]}